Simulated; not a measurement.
{"formula": "Na2AgRuF8", "space_group": "Cmmm", "property": "relaxed structure and formation energy", "method": {"name": "r²SCAN", "program": "dft", "known_error": "On oxides and halides in our tests, it missed measured formation enthalpies by 0.07 eV per atom and volumes by 1% on average. Its competing phases and elements may have used any of our builds. Put on one zero, their energies agreed within 0.13 meV per atom in nine of ten, but about one magnetic run in fifty ended in another state."}, "notes": ["A learned potential took the relaxation's first steps, and DFT finished it. No distortion of lower symmetry was looked for, except any that an order of spins or orbitals brings, so the crystal may be unstable against one.", "The hull is built from a list of measured and predicted phases of these elements, in the same method. Most of those were relaxed by a learned potential and then loosely by DFT, which in a few left the potential's cell as it was.", "In our tests the cohesive energies of 22 transition metals missed by 0.4 eV per atom on average, and a compound carries its elements' errors in proportion.", "A label such as F1 counts that element's sites, in the structure's order.", "The formation energy is relative to bcc Na, fcc Ag, hcp Ru and F₂ molecules.", "Our list of phases has no other structure of this formula, so none was compared.", "Its gap is called direct or indirect in the zone of the magnetic cell, which is twice as large as the crystal's primitive cell and folds its bands.", "The calculation leaves out spin–orbit coupling, which is strong on Ru, and can change or remove the moments, and with them the order and any gap.", "r²SCAN can choose the wrong magnetic order, or give one to a crystal that really has none."], "caution": "Some of these results are doubtful; see the notes after them.", "values": {"formation_energy_eV_per_atom": -2.222, "energy_above_hull_meV_per_atom": 14, "cohesive_energy_eV_per_atom": 3.75, "band_gap_eV": 0.32, "gap_is_direct": true, "least_direct_gap_eV": 0.32, "density_g_per_cm3": 3.95, "volume_Å3_per_atom": 14.26, "magnetic_order": "antiferromagnetic", "kind_of_order_is_decided_in_this_method": true, "net_moment_μB_per_formula_unit": 0.0, "dimensions_of_bonding": 3, "is_polar": false, "nearest_neighbours_Å": {"Ru–F": 1.89, "Ag–F": 2.03, "Na–F": 2.21}, "neighbours": {"Na": "6 F (2 at 2.21, 2 at 2.29 and 2 at 2.38 Å) [NaF₆ octahedron, angles 78 to 101°]", "Ag": "6 F (2 at 2.03 and 4 at 2.47 Å, the nearest two 180° apart)", "Ru": "6 F (2 at 1.89 and 4 at 1.92 Å) [RuF₆ octahedron, angles 84 to 96°]", "F1": "1 Ag at 2.03 Å and 2 Na at 2.21 Å", "F2": "1 Ru at 1.89 Å and 2 Na at 2.38 Å", "F3": "1 Ru at 1.92 Å, 1 Na at 2.29 Å and 1 Ag at 2.47 Å"}, "shortest_distances_of_other_pairs_Å": {"Na–Na": 3.43, "Ag–Ru": 3.53, "Na–Ag": 3.83, "Na–Ru": 3.87}, "lowest_mixture_of_other_formulas": [{"formula": "NaRuF6", "space_group": "R-3", "share_of_atoms": 0.444, "formation_energy_eV_per_atom": -2.326, "structure_is_by_analogy": true}, {"formula": "Na2RuF6", "space_group": "P4_2/mnm", "share_of_atoms": 0.25, "formation_energy_eV_per_atom": -2.527, "structure_is_by_analogy": true}, {"formula": "Na2AgF4", "space_group": "P2_1/c", "share_of_atoms": 0.194, "formation_energy_eV_per_atom": -2.275, "structure_is_from": "the Materials Project"}, {"formula": "AgF", "space_group": "P6_3/mmc", "share_of_atoms": 0.111, "formation_energy_eV_per_atom": -1.159, "structure_is_from": "our own calculations"}], "energy_above_that_mixture_meV_per_atom": 14}, "structure": {"cell": {"a": 6.838, "b": 7.078, "c": 7.069}, "sites": [["Na", "4k", 0, 0, 0.2427], ["Ag", "2b", 0.5, 0, 0], ["Ru", "2c", 0.5, 0, 0.5], ["F", "4g", 0.2037, 0, 0], ["F", "4h", 0.2243, 0, 0.5], ["F", "8n", 0, 0.318, 0.2987]], "relaxed_in": "r²SCAN", "before_relaxation": {"source": "a calculated one from the Alexandria database", "space_group": "Cmmm", "cell": {"a": 6.973, "b": 7.264, "c": 7.29}, "sites": [["Na", "4k", 0, 0, 0.2384], ["Ag", "2b", 0.5, 0, 0], ["Ru", "2c", 0.5, 0, 0.5], ["F", "4g", 0.2031, 0, 0], ["F", "4h", 0.2256, 0, 0.5], ["F", "8n", 0, 0.3188, 0.3052]]}}, "notes_on_the_results": {"notes": ["Through its 6 F, Na shares edges with 2 Na, and corners with 4 Ag and 4 Ru. Through its 6 F, Ag shares edges with 2 Ru, and corners with 8 Na. Through its 6 F, Ru shares edges with 2 Ag, and corners with 8 Na.", "The AgF in the mixture lies 20 meV per atom below a measured form, which is in space group Fm-3m (COD 9008598).", "Without a U, the gap in r²SCAN of a compound with moments on an open d shell can be several times too narrow."]}, "run_times": {"relaxation_and_ground_state": ["The learned potential PET-MAD, first guess at the structure, which DFT may not use (12 atoms): 13 s on 4 vCPUs (AMD EPYC).", "r²SCAN single point, 8 runs: from 10 s (12 atoms, 72 k-points, light settings) to 40 s (12 atoms, 216 k-points, spin-polarised) on 4 vCPUs (Intel Xeon), summing to 2.9 min.", "r²SCAN single point, 4 runs (spin-polarised): from 5 s (24 atoms, 32 k-points, light settings) to 35 s (12 atoms, 256 k-points) on 16 vCPUs, summing to 71 s.", "r²SCAN relaxation (12 atoms, 108 k-points, spin-polarised, 5 steps): 9 s on 16 vCPUs (Intel Xeon).", "r²SCAN single point, 2 runs (spin-polarised, light settings): 22 s (12 atoms, 72 k-points) and 35 s (24 atoms, 36 k-points) on 4 vCPUs (Intel Xeon).", "r²SCAN single point (24 atoms, 32 k-points, spin-polarised, light settings): 11 s on 16 vCPUs (Intel Xeon).", "r²SCAN single point with band energies, 2 runs (24 atoms, 108 k-points, spin-polarised): 22 s (bands at 125 k-points) and 27 s (bands at 26 k-points) on 16 vCPUs.", "Together these used 54 vCPU-minutes."]}}